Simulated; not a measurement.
{"formula": "NiWO4", "space_group": "P2/c", "property": "the optical frequencies, with the atoms that move in each", "method": {"name": "lattice dynamics at Γ, starting from the crystal as relaxed in BLYP", "program": "our DFT code", "run_in": "BLYP", "as_run": ["Our DFT code calculated the vibrations at Γ by perturbation theory in BLYP, for the relaxed crystal, in its magnetic order."], "in_general": "The harmonic frequencies at the zone centre of the primitive cell are calculated in the ground state's own method and magnetic order, for a metal or an insulator. They leave out the longitudinal shift, anharmonicity and the rest of the zone, so they can't show that a crystal is stable. Against 15 or more crystals' measurements, r²SCAN's and HSE06's highest frequency was typically 2 or 3% off, more if soft. Our DFT code gives the force constants, or VASP the forces on displaced atoms, from which our own scripts take them. The scripts impose the crystal's symmetry and the acoustic sum rule, and find the modes."}, "notes": ["Our DFT code calculated the vibrations at Γ by perturbation theory in BLYP, for the relaxed crystal, in its magnetic order."], "values": {"lowest_optical_vibration_at_Γ_in_cm⁻¹": 87, "highest_vibration_at_Γ_without_the_longitudinal_shift_in_cm⁻¹": 801}, "structure": {"cell": {"a": 4.667, "b": 5.785, "c": 5.008, "beta": 90.18}, "sites": [["Ni", "2e", 0, 0.1555, 0.25], ["W", "2f", 0.5, 0.6786, 0.25], ["O", "4g", 0.2411, 0.1245, 0.5964], ["O", "4g", 0.2819, 0.3896, 0.0675]], "relaxed_in": "BLYP", "starting_structure": "a measured one from the Crystallography Open Database"}, "notes_on_the_results": {"notes": ["Optical vibrations at Γ in cm⁻¹, each with the element that has the largest share of its kinetic energy: 87 (87% W), 141 (69% W), 154 (58% Ni), 168 (50% Ni), 187 (62% Ni), 192 (68% Ni), 196 (80% Ni), 200 (74% Ni), 213 (72% O), 248 (84% O), 262 (70% O), 262 (42% Ni), 284 (85% O), 297 (98% O), 306 (82% O), 316 (94% O), 328 (99% O), 339 (98% O), 349 (91% O), 400 (99% O), 406 (96% O), 414 (100% O), 447 (97% O), 465 (99% O), 501 (100% O), 508 (89% O), 606 (97% O), 617 (97% O), 644 (97% O), 665 (90% O), 697 (92% O), 783 (99% O), 801 (97% O). In a polar crystal these are the transverse frequencies.", "Each element's frequency in cm⁻¹, if one of its atoms moved in every primitive cell, all in step, with the other atoms held, as a root mean square over sites and directions: Ni 195, W 226 and O 475. The root mean square of all the frequencies at Γ, with the three acoustic ones as zero, is 406 cm⁻¹."]}, "run_times": {"this_calculation": ["Our DFT code, BLYP DFPT Γ-point phonons with their ground state (24 atoms, 90 k-points, spin-polarised): 18 min on 16 vCPUs (Intel Xeon)."]}}